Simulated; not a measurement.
{"formula": "Y2Co2Te", "space_group": "P6_3/mmc", "property": "electric field gradients and quadrupole couplings", "method": {"name": "r²SCAN", "program": "dft", "known_error": "In our tests on 74 crystals, none a known magnet or with a U, 83 quadrupole couplings lay typically 10% from the measured ones, but small ones can be far off, and in four salts with nearly degenerate d orbitals Fe's Mössbauer splittings were mostly 1.6 to 3 times too large."}, "notes": ["The gradients are for atoms at rest. Vzz is the tensor's principal value of largest size. A coupling is the size of eQVzz/h, for the isotope's tabulated quadrupole moment Q (Stone, IAEA, INDC(NDS)-0833, 2021).", "Spin–orbit coupling is left out, which can move the gradients at and beside Te. In our tests it moved some heavy elements' by next to nothing, and Bi's in Bi₂Se₃ by over half.", "The gradients are those of the magnetic state, whose order, uneven filling of the orbitals or slight distortion can give a site a gradient or an asymmetry that the structure's symmetry forbids. Where it makes a site's atoms differ, the largest is given. An NQR line leaves out the hyperfine field of that order, which would split it.", "The remaining notes are on the crystal's structure and ground state.", "r²SCAN can give a metal moments that are too large, or that the real one lacks, and can choose the wrong order."], "caution": "Some of these results are doubtful; see the notes after them.", "structure": {"cell": {"a": 3.988, "c": 16.23}, "sites": [["Y", "4e", 0, 0, 0.1169], ["Co", "4f", "1/3", "2/3", 0.5055], ["Te", "2c", "1/3", "2/3", 0.25]], "relaxed_in": "r²SCAN", "starting_structure": "a calculated one, made by putting other elements into a structure from the Materials Project or the Crystallography Open Database and relaxing it with the learned potential PET-OMat"}, "values": {"sites": {"Y": {"Vzz_1e21_V_per_m2": -4.47, "asymmetry": 0.0}, "Co": {"Vzz_1e21_V_per_m2": 2.11, "asymmetry": 0.0, "Vzz_axis": "along c", "isotope": "59Co", "quadrupole_coupling_size_MHz": 21.4, "highest_NQR_line_MHz": 4.58}, "Te": {"Vzz_1e21_V_per_m2": 8.23, "asymmetry": 0.0}}}, "ground_state": {"method": "r²SCAN", "program": "dft", "energy_above_hull_meV_per_atom": 0, "magnetic_order": "antiferromagnetic", "kind_of_order_is_decided_in_this_method": false}, "notes_on_the_results": {"notes": ["By Löwdin's projections, Co's d orbitals hold 7.81 electrons, and dxy + dx²−y² − (dxz + dyz)/2 − dz² is −0.01, with z along the axis of Vzz. These counts move charge from anions to cations, so they compare only between sites with like neighbours, and to about 0.03 electron. A positive imbalance makes Vzz more positive, but uneven p orbitals, which aren't counted, often outweigh it.", "At Y and Te, a coarser mesh of k-points may change the gradient by up to a quarter, or by 0.04 × 10²¹ V/m² where it is small.", "The remaining notes are on the crystal's structure and ground state.", "The magnetic order is undecided, since the lowest states are too close to rank with confidence."]}, "run_times": {"this_property": ["r²SCAN single point with electric field gradients, 2 runs (10 atoms, spin-polarised): 43 s (1,024 k-points) and 89 s (2,205 k-points) on 16 vCPUs (AMD EPYC).", "r²SCAN single point (10 atoms, 588 k-points, spin-polarised): 31 s on 16 vCPUs (AMD EPYC).", "Together these used 43 vCPU-minutes."]}}